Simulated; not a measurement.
{"material": "amorphous SiO₂/largely crystalline HfO₂ with an oxide layer of 50% Dy and 50% Li", "family": "dipole layers between amorphous silica and largely crystalline hafnia", "design": {"dopant": "Li", "codopant": "Dy", "share": 50}, "added_cations_1e14_per_cm2": {"Dy": 3.63, "Li": 3.63}, "method": "Learned potentials made this structure. NEP89 quenched the two films, and PET-MAD relaxed them, and then, with every mass set to 25 u, melted the middle of the stack at 5000 K, held it at 3200 K for 4.5 ps, cooled it to 1400 K in 9 ps and then to 100 K, and relaxed it. r²SCAN in our DFT code at 500 eV (PAW, Γ point, dipole correction) then relaxed it for up to 12 steps, towards 0.12 eV/Å. Atoms tagged 0 stayed where the potentials put them, and those tagged 2 moved as one body. The undoped stacks' and crystalline oxides' values were calculated beforehand in our DFT code, with the same PAW files. A threshold shift is the vacuum step of a blank, which is the same stack with a layer of HfO₂, less this stack's. The learned potential is poor for open 4f shells, so it melted Y in place of Dy, and only the DFT relaxation tells the two apart. There Dy is trivalent, with its 4f electrons held in the core, so their levels are left out of the gap.", "check_against_measurements": "This method missed its check: for six elements, differences between mean shifts were 0.32 V off, where 0.25 was allowed and predicting no change gives 0.44. That supports a large change's direction, and not its size. The other quantities are unchecked. Measured with Dy alone, in other stacks: about −0.25 V from a 1 nm cap, of which an unknown share reached the interface (Van Elshocht et al., Journal of Vacuum Science and Technology B 27, 209, 2009). No measured shift was compared for Li.", "limits": "There is no silicon channel, gate metal or fixed charge, and the layer was put at the interface by hand. The potentials have no explicit long-range electrostatics. PET-MAD's energies favour large dipoles more than r²SCAN's do, so it probably exaggerates differences between layers. The slab's free faces can set its gap. The melt's height is fixed by an assumed volume for each oxide, which the added thickness mostly repeats.", "note": "This is one small glass. Its step scatters from glass to glass by 0.6 to 1.2 V, depending on the layer, so only the mean of many is a prediction. A state's shares are as our DFT code divides it among the atoms, and another division would give other shares.", "caution": "Some of these results are doubtful; see the notes after them.", "zero_of_the_shifts": "The blank only adds HfO₂ to HfO₂, which should shift nothing, yet its vacuum step lies 0.26 ± 0.05 V from that of the stack with no layer, for an unknown cause. So the zero of these shifts is unsure by about that much, and those from the blank were mostly more negative than the measured ones.", "threshold_shift_of_all_cells_V": {"mean": -0.614, "standard_error": 0.071, "cells": 128, "mean_from_the_stack_with_no_layer": -0.349}, "r2SCAN": {"vacuum_step_hafnia_less_silica_eV": -0.608, "slab_gap_eV": 4.264, "highest_filled_state_shares": {"O": 0.95, "Si": 0.02, "Hf": 0.02, "Dy": 0.01, "Li": 0.01}, "lowest_empty_state_shares": {"O": 0.4, "Si": 0.0, "Hf": 0.6, "Dy": 0.0, "Li": 0.0}, "threshold_shift_V": -0.159, "largest_force_left_eV_per_angstrom": 0.115, "dopants": {"Dy": {"effective_coordination_number": 5.68, "oxygen_bond_angstrom": 2.273, "share_of_its_oxygens_on_Si": 0.47, "share_of_its_oxygens_on_Hf": 0.63}, "Li": {"effective_coordination_number": 2.99, "oxygen_bond_angstrom": 1.97, "share_of_its_oxygens_on_Si": 0.83, "share_of_its_oxygens_on_Hf": 0.33}}, "Si_O_Si_bridges": 41, "oxygens_on_one_Si": 14, "O_O_bonds": 0}, "structure_from_the_learned_potentials": {"cell_angstrom": [10.5, 10.5, 28.0], "elements": "O Si Si O O Si Si O O Si O O O O O O Si Si O O O O O Si O O O O O Si O O Si Si Si O O O O O Si O Si O O Si O Si O O O O O O Si Si Si O Si O Si O O O O O Si Si Si O O O O O Hf O O O O O Hf O Hf O Hf O O O O Hf O O O O O Hf O Hf Hf O Hf O O Hf Hf O O O O Hf O O Hf O O Hf Hf O Hf Hf O Hf Hf O O O Hf O O O O Hf O Hf O O Hf Hf O O O O O O O Dy Dy O Li Li O Li O O O Dy O Dy O Li", "tags": "1000100101101101111100110000111110100111001011001001100111001011001001112222122121212212112222211222212112121122122112121111112121122112221111111111111111111111", "positions_angstrom": [[10.324, 3.117, 12.852], [0.858, 0.258, 6.433], [0.683, 7.931, 6.085], [0.767, 7.976, 7.715], [9.532, 1.857, 15.209], [5.648, 7.048, 6.34], [1.409, 3.101, 6.498], [4.56, 6.15, 12.777], [6.904, 7.275, 5.287], [4.612, 9.927, 12.79], [2.117, 7.192, 12.199], [8.52, 2.298, 7.961], [8.289, 7.744, 10.873], [7.78, 3.04, 13.024], [2.857, 6.079, 7.805], [3.335, 0.34, 13.177], [4.418, 4.629, 13.387], [8.348, 6.863, 15.613], [0.09, 6.733, 10.485], [1.795, 8.697, 10.066], [10.346, 3.455, 6.24], [1.143, 9.414, 5.551], [6.361, 1.347, 15.535], [9.15, 9.129, 10.869], [4.306, 6.373, 5.684], [8.108, 4.556, 6.739], [7.948, 8.412, 7.372], [8.141, 2.042, 5.487], [8.151, 10.359, 11.141], [7.806, 2.671, 9.364], [1.763, 4.807, 9.911], [4.619, 3.49, 12.244], [3.73, 7.112, 11.807], [8.178, 8.204, 5.751], [6.653, 0.146, 10.553], [1.36, 10.481, 7.956], [1.685, 6.778, 5.557], [2.237, 2.162, 10.566], [6.365, 9.544, 9.375], [8.501, 1.327, 18.921], [8.206, 0.493, 6.041], [6.148, 6.028, 7.488], [8.926, 3.6, 12.069], [6.993, 0.261, 7.136], [5.212, 4.452, 14.775], [1.016, 7.835, 11.227], [1.627, 2.932, 8.085], [8.802, 3.104, 6.564], [9.918, 9.449, 9.47], [5.395, 8.51, 7.069], [6.852, 3.969, 8.99], [8.872, 2.904, 10.555], [3.839, 6.542, 10.266], [9.749, 0.4, 6.555], [2.838, 5.842, 6.211], [2.3, 3.292, 9.491], [9.015, 6.32, 10.504], [5.57, 0.24, 11.713], [6.639, 9.308, 7.804], [1.596, 1.596, 5.865], [0.124, 2.836, 14.516], [2.412, 4.269, 5.925], [4.254, 8.609, 11.892], [6.673, 1.626, 9.864], [9.667, 7.594, 5.562], [8.064, 9.692, 5.046], [3.125, 5.492, 9.287], [0.899, 9.18, 8.806], [7.376, 5.182, 8.056], [8.467, 5.914, 9.024], [0.168, 4.289, 15.257], [3.848, 3.977, 9.198], [4.558, 6.57, 21.142], [4.228, 8.319, 22.953], [3.08, 10.07, 22.527], [7.037, 4.82, 22.907], [8.47, 4.846, 19.069], [9.481, 8.323, 22.95], [7.08, 10.073, 20.948], [5.99, 1.329, 19.189], [0.416, 1.32, 21.421], [1.55, 2.054, 14.521], [5.672, 4.819, 21.429], [8.465, 8.391, 18.938], [3.082, 3.07, 22.525], [1.785, 4.825, 22.903], [3.224, 4.842, 19.139], [7.086, 6.564, 20.946], [5.365, 9.511, 14.126], [7.3, 10.106, 18.807], [4.556, 3.07, 21.134], [4.554, 10.073, 21.143], [9.807, 6.574, 21.138], [1.783, 1.32, 22.893], [9.48, 4.825, 22.954], [2.081, 10.112, 18.684], [3.206, 8.284, 19.031], [8.336, 6.57, 22.53], [5.671, 1.322, 21.432], [9.478, 1.316, 22.949], [8.334, 3.071, 22.536], [3.412, 9.897, 17.04], [1.83, 3.074, 20.941], [2.108, 3.025, 18.835], [4.722, 4.88, 17.742], [7.086, 3.071, 20.949], [8.608, 10.113, 17.035], [9.806, 3.074, 21.145], [3.192, 1.34, 18.807], [9.851, 1.38, 17.396], [9.8, 10.07, 21.132], [7.039, 8.32, 22.899], [9.929, 4.744, 17.596], [1.83, 10.067, 20.94], [1.835, 6.57, 20.941], [7.326, 3.088, 18.841], [7.35, 6.608, 18.889], [4.225, 1.325, 22.953], [4.64, 8.274, 17.643], [3.082, 6.569, 22.528], [0.871, 6.201, 17.154], [6.996, 9.911, 15.211], [2.039, 6.537, 18.797], [3.445, 6.48, 17.084], [0.647, 4.835, 19.291], [0.65, 10.152, 17.177], [0.421, 4.824, 21.426], [7.14, 7.9, 15.57], [1.787, 8.322, 22.898], [10.402, 8.848, 11.96], [0.674, 8.262, 19.076], [8.334, 10.069, 22.529], [7.036, 1.324, 22.908], [9.887, 8.492, 17.415], [5.918, 8.34, 19.318], [4.227, 4.816, 22.948], [0.42, 8.324, 21.422], [5.668, 8.321, 21.429], [5.912, 6.55, 17.494], [6.009, 3.348, 17.308], [3.335, 3.441, 17.026], [0.676, 1.269, 19.226], [8.361, 10.051, 13.913], [8.143, 5.412, 15.035], [8.614, 3.166, 17.187], [2.188, 4.862, 15.717], [2.702, 2.379, 12.641], [8.735, 6.554, 17.265], [2.388, 0.328, 14.889], [5.23, 3.36, 10.464], [5.957, 4.812, 19.369], [9.702, 8.886, 13.896], [5.984, 9.832, 17.278], [0.683, 3.044, 17.414], [8.821, 5.191, 11.649], [4.82, 1.337, 17.191], [2.809, 4.447, 13.711], [7.164, 3.429, 15.172], [9.723, 7.802, 15.431], [8.58, 1.257, 13.49]]}, "structure_after_r2SCAN": {"cell_angstrom": [10.5, 10.5, 28.0], "elements": "O Si Si O O Si Si O O Si O O O O O O Si Si O O O O O Si O O O O O Si O O Si Si Si O O O O O Si O Si O O Si O Si O O O O O O Si Si Si O Si O Si O O O O O Si Si Si O O O O O Hf O O O O O Hf O Hf O Hf O O O O Hf O O O O O Hf O Hf Hf O Hf O O Hf Hf O O O O Hf O O Hf O O Hf Hf O Hf Hf O Hf Hf O O O Hf O O O O Hf O Hf O O Hf Hf O O O O O O O Dy Dy O Li Li O Li O O O Dy O Dy O Li", "tags": "1000100101101101111100110000111110100111001011001001100111001011001001112222122121212212112222211222212112121122122112121111112121122112221111111111111111111111", "positions_angstrom": [[10.36, 3.095, 12.654], [0.858, 0.258, 6.433], [0.683, 7.931, 6.085], [0.767, 7.976, 7.715], [9.642, 1.648, 14.882], [5.648, 7.048, 6.34], [1.409, 3.101, 6.498], [4.636, 6.265, 12.74], [6.904, 7.275, 5.287], [4.586, 9.894, 12.7], [2.143, 7.183, 12.15], [8.52, 2.298, 7.961], [8.301, 7.756, 10.874], [7.809, 2.912, 12.828], [2.857, 6.079, 7.805], [3.346, 0.326, 13.155], [4.438, 4.751, 13.33], [8.29, 6.704, 15.203], [0.096, 6.713, 10.467], [1.815, 8.676, 10.033], [10.346, 3.455, 6.24], [1.143, 9.414, 5.551], [6.355, 1.224, 15.151], [9.154, 9.146, 10.864], [4.306, 6.373, 5.684], [8.108, 4.556, 6.739], [7.948, 8.412, 7.372], [8.141, 2.042, 5.487], [8.169, 10.408, 11.036], [7.797, 2.665, 9.338], [1.813, 4.772, 9.924], [4.795, 3.576, 12.263], [3.748, 7.149, 11.738], [8.178, 8.204, 5.751], [6.646, 0.167, 10.525], [1.36, 10.481, 7.956], [1.685, 6.778, 5.557], [2.378, 2.127, 10.531], [6.339, 9.552, 9.366], [8.474, 1.166, 18.539], [8.206, 0.493, 6.041], [6.148, 6.028, 7.488], [8.949, 3.575, 11.94], [6.993, 0.261, 7.136], [5.072, 4.521, 14.807], [1.03, 7.821, 11.19], [1.627, 2.932, 8.085], [8.802, 3.104, 6.564], [9.922, 9.442, 9.456], [5.395, 8.51, 7.069], [6.852, 3.969, 8.99], [8.934, 2.903, 10.435], [3.881, 6.513, 10.23], [9.749, 0.4, 6.555], [2.838, 5.842, 6.211], [2.356, 3.27, 9.467], [9.013, 6.332, 10.481], [5.58, 0.268, 11.703], [6.639, 9.308, 7.804], [1.596, 1.596, 5.865], [0.112, 2.786, 14.281], [2.412, 4.269, 5.925], [4.2, 8.671, 11.694], [6.644, 1.65, 9.844], [9.667, 7.594, 5.562], [8.064, 9.692, 5.046], [3.15, 5.471, 9.268], [0.899, 9.18, 8.806], [7.376, 5.182, 8.056], [8.46, 5.942, 8.999], [-0.008, 4.232, 15.024], [3.886, 3.971, 9.138], [4.529, 6.402, 20.728], [4.199, 8.152, 22.539], [3.05, 9.902, 22.114], [7.008, 4.652, 22.493], [8.438, 4.677, 18.706], [9.452, 8.155, 22.537], [7.051, 9.906, 20.534], [5.967, 1.161, 18.796], [0.387, 1.152, 21.007], [1.646, 2.245, 14.391], [5.644, 4.652, 21.015], [8.441, 8.192, 18.51], [3.054, 2.902, 22.111], [1.756, 4.658, 22.49], [3.203, 4.688, 18.679], [7.056, 6.396, 20.532], [5.315, 9.311, 13.979], [7.282, 9.935, 18.42], [4.527, 2.902, 20.72], [4.525, 9.905, 20.729], [9.778, 6.406, 20.724], [1.754, 1.152, 22.48], [9.451, 4.658, 22.54], [2.053, 9.941, 18.282], [3.197, 8.135, 18.604], [8.307, 6.403, 22.117], [5.642, 1.155, 21.018], [9.449, 1.148, 22.535], [8.305, 2.904, 22.122], [3.355, 9.774, 16.612], [1.801, 2.906, 20.527], [2.116, 2.858, 18.444], [4.709, 4.72, 17.247], [7.057, 2.903, 20.535], [8.591, 9.954, 16.659], [9.777, 2.906, 20.731], [3.167, 1.151, 18.46], [9.847, 1.198, 17.037], [9.771, 9.903, 20.718], [7.01, 8.152, 22.485], [9.89, 4.592, 17.248], [1.801, 9.9, 20.526], [1.806, 6.402, 20.527], [7.3, 2.921, 18.454], [7.288, 6.429, 18.476], [4.196, 1.157, 22.539], [4.61, 8.12, 17.202], [3.053, 6.402, 22.115], [0.785, 6.119, 16.817], [7.024, 9.787, 14.922], [2.03, 6.387, 18.401], [3.371, 6.323, 16.667], [0.644, 4.67, 18.897], [0.631, 9.968, 16.743], [0.392, 4.657, 21.012], [7.13, 7.788, 15.274], [1.758, 8.155, 22.484], [10.442, 8.86, 11.909], [0.657, 8.126, 18.692], [8.305, 9.902, 22.116], [7.007, 1.157, 22.494], [9.875, 8.276, 17.03], [5.891, 8.173, 18.898], [4.198, 4.648, 22.534], [0.391, 8.156, 21.009], [5.639, 8.154, 21.015], [5.862, 6.41, 17.076], [5.989, 3.156, 16.934], [3.331, 3.186, 16.675], [0.644, 1.079, 18.805], [8.364, 9.91, 13.593], [8.001, 5.318, 14.52], [8.577, 3.007, 16.788], [2.097, 4.627, 15.452], [2.9, 2.381, 12.573], [8.654, 6.32, 16.838], [2.31, 0.216, 14.888], [5.314, 3.439, 10.421], [5.916, 4.662, 18.93], [9.781, 8.863, 13.729], [5.947, 9.701, 16.912], [0.676, 2.895, 17.041], [8.794, 5.169, 11.577], [4.789, 1.179, 16.844], [2.814, 4.549, 13.451], [7.083, 3.332, 14.896], [9.694, 7.602, 15.05], [8.582, 1.141, 13.245]]}, "notes_on_the_results": {"known_limit": "Where our DFT code holds a lanthanide's 4f shell in the core, it uses pslibrary's PAW files with an added f projector. That projector was set by agreement with VASP, so a repeat in VASP isn't wholly independent. "}, "run_times": ["melt and quench of 2 cells with the learned potential PET-MAD, 64 runs (160 atoms): 2,082 to 7,195 s each on 4 vCPUs (AMD EPYC, Intel Xeon).", "r²SCAN relaxation in our DFT code, 128 runs (160 atoms): 103 to 866 s each on 16 vCPUs (AMD EPYC, Intel Xeon).", "HSE06 single point in our DFT code, 4 runs (160 atoms): 633 to 886 s each on 16 vCPUs (AMD EPYC, Intel Xeon)."]}